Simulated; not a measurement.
{"formula": "Ca2Rh4PtB4", "space_group": "Fmmm", "property": "Bader charges", "method": {"name": "r²SCAN, with Bader's analysis of the density", "program": "our DFT code", "known_error": "In our tests on over 100 crystals, our DFT code's and VASP's mean charges of an element differed by 0.01 e in the median, and by about 0.3 e at most, in perchlorates, where our DFT code's match a calculation with all the electrons."}, "notes": ["Sites are numbered by element in the order of the structure's list, and are given only where an element's atoms differ by 0.05 e or more.", "A Bader charge is not an oxidation state: in a salt it's usually smaller, and in an alloy it also counts how the atoms share the space.", "Our own script averages the atoms' charges, and gives any maximum of the density on a bond between two like atoms of a non-metal or metalloid to those atoms.", "Electrons between the atoms, as in an electride, count as an atom's unless the density has a maximum there.", "The values leave out spin–orbit coupling."], "structure": {"cell": {"a": 5.496, "b": 9.764, "c": 11.269}, "sites": [["Ca", "8i", 0, 0, 0.3567], ["Rh", "8e", 0.25, 0.25, 0], ["Rh", "8f", 0.25, 0.25, 0.25], ["Pt", "4a", 0, 0, 0], ["B", "16m", 0, 0.1631, 0.1313]], "relaxed_in": "r²SCAN", "starting_structure": "a calculated one, made by putting other elements into a structure from the Materials Project or the Crystallography Open Database and relaxing it with the learned potential PET-OMat"}, "values": {"mean_charges_e": {"Ca": 1.43, "Rh": -0.45, "Pt": -0.9, "B": -0.04}, "charges_of_unlike_sites_e": {"Rh1": -0.32, "Rh2": -0.58}, "mean_basin_volumes_Å3": {"Ca": 12.8, "Rh": 17.2, "Pt": 21.2, "B": 8.9}}, "ground_state": {"method": "r²SCAN", "program": "our DFT code", "energy_above_hull_meV_per_atom": 0, "magnetic_order": "none"}, "run_times": {"this_property": ["Our DFT code, r²SCAN single point with Bader charges (11 atoms, 9×9×9 k-mesh): 21 s on 16 vCPUs (AMD EPYC)."]}}